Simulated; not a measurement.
{"formula": "Ca3Si3O8(OH)2", "space_group": "P-1", "property": "relaxed structure and formation energy", "method": {"name": "r²SCAN", "program": "dft", "known_error": "On oxides and halides in our tests, it missed measured formation enthalpies by 0.07 eV per atom and volumes by 1% on average. Its competing phases and elements may have used any of our builds. Put on one zero, their energies agreed within 0.13 meV per atom in nine of ten, but about one magnetic run in fifty ended in another state."}, "notes": ["The hull is built from a list of measured and predicted phases of these elements, in the same method. Most of those were relaxed by a learned potential and then loosely by DFT, which in a few left the potential's cell as it was.", "A label such as Ca1 counts that element's sites, in the structure's order.", "Our list of phases has no other structure of this formula, so none was compared.", "The gap in r²SCAN is typically 20 to 30% too narrow, by our tests."], "structure": {"cell": {"a": 6.805, "b": 6.953, "c": 9.473, "alpha": 95.74, "beta": 108.68, "gamma": 95}, "sites": [["Ca", "2i", 0.1825, 0.2792, 0.3446], ["Ca", "2i", 0.2427, 0.096, 0.6801], ["Ca", "2i", 0.2676, 0.847, 0.0082], ["H", "2i", 0.0211, 0.4006, 0.6538], ["H", "2i", 0.0862, 0.4694, 0.8796], ["Si", "2i", 0.2705, 0.8023, 0.3759], ["Si", "2i", 0.2762, 0.304, 0.0489], ["Si", "2i", 0.3289, 0.6239, 0.661], ["O", "2i", 0.089, 0.1919, 0.0884], ["O", "2i", 0.0899, 0.6079, 0.2947], ["O", "2i", 0.1477, 0.9748, 0.4193], ["O", "2i", 0.1972, 0.7697, 0.7254], ["O", "2i", 0.2061, 0.4079, 0.5926], ["O", "2i", 0.2118, 0.5008, 0.9693], ["O", "2i", 0.3661, 0.1594, 0.9481], ["O", "2i", 0.4015, 0.8559, 0.2706], ["O", "2i", 0.4136, 0.7212, 0.5323], ["O", "2i", 0.4466, 0.3949, 0.2136]], "relaxed_in": "r²SCAN", "before_relaxation": {"source": "a measured one from the Crystallography Open Database", "space_group": "P-1", "cell": {"a": 6.812, "b": 6.955, "c": 9.484, "alpha": 95.89, "beta": 108.64, "gamma": 94.84}, "sites": [["Ca", "2i", 0.1841, 0.2799, 0.345], ["Ca", "2i", 0.2429, 0.096, 0.6801], ["Ca", "2i", 0.267, 0.8465, 0.0086], ["H", "2i", 0.02, 0.398, 0.658], ["H", "2i", 0.122, 0.476, 0.899], ["Si", "2i", 0.2703, 0.802, 0.3761], ["Si", "2i", 0.2772, 0.3041, 0.0488], ["Si", "2i", 0.329, 0.6243, 0.6615], ["O", "2i", 0.0902, 0.1928, 0.0874], ["O", "2i", 0.0911, 0.6082, 0.295], ["O", "2i", 0.1475, 0.9748, 0.4193], ["O", "2i", 0.1969, 0.7694, 0.7254], ["O", "2i", 0.2071, 0.4085, 0.5931], ["O", "2i", 0.2131, 0.5003, 0.9696], ["O", "2i", 0.3668, 0.1594, 0.948], ["O", "2i", 0.4015, 0.856, 0.2716], ["O", "2i", 0.4128, 0.7211, 0.533], ["O", "2i", 0.4471, 0.3938, 0.2132]]}}, "values": {"formation_energy_eV_per_atom": -2.906, "energy_above_hull_meV_per_atom": 0, "cohesive_energy_eV_per_atom": 5.87, "band_gap_eV": 5.53, "gap_is_direct": false, "least_direct_gap_eV": 5.66, "density_g_per_cm3": 2.9, "volume_Å3_per_atom": 11.64, "magnetic_order": "none", "dimensions_of_bonding": 3, "is_polar": false, "nearest_neighbours_Å": {"H–O": 0.98, "Si–O": 1.59, "Ca–O": 2.28}, "neighbours": {"Ca1": "7 O at 2.30 to 2.62 Å", "Ca2": "6 O at 2.30 to 2.50 Å [CaO₆ octahedron, angles 73 to 111°; 2 more O at 3.24 to 3.31 Å]", "Ca3": "7 O (6 at 2.28 to 2.56 and 1 at 2.92 Å)", "H1 and H2": "1 O at 0.98 to 1.02 Å, facing 1 O at 1.55 to 1.70 Å (O–H···O 166 to 174°)", "Si1, Si2 and Si3": "4 O at 1.59 to 1.68 Å [SiO₄ tetrahedron, angles 100 to 115°]", "O1": "1 Si at 1.60 Å and 3 Ca (1 at 2.28, 1 at 2.30 and 1 at 2.92 Å)", "O2 and O6": "1 H at 0.98 to 1.02 Å, 1 Si at 1.65 to 1.68 Å and 1 Ca at 2.38 to 2.47 Å", "O3, O4 and O7": "1 Si at 1.61 Å and 3 Ca at 2.31 to 2.56 Å", "O5": "1 H at 1.55 Å (bonded to another atom), 1 Si at 1.62 Å and 2 Ca at 2.38 and 2.40 Å", "O8": "1 Si at 1.59 Å and 2 Ca at 2.30 and 2.35 Å", "O9 and O10": "2 Si at 1.63 to 1.68 Å (128 to 146° apart) and 1 Ca at 2.61 to 2.62 Å"}, "shortest_distances_of_other_pairs_Å": {"Si–Si": 3.01, "Ca–Si": 3.08, "Ca–Ca": 3.46}, "lowest_mixture_of_other_formulas": [{"formula": "CaSiO3", "space_group": "P-1", "share_of_atoms": 0.556, "formation_energy_eV_per_atom": -3.277, "structure_is_from": "the Materials Project"}, {"formula": "Ca2Si2O5(OH)2·H2O", "space_group": "Fdd2", "share_of_atoms": 0.444, "formation_energy_eV_per_atom": -2.442, "structure_is_from": "the Materials Project"}], "energy_above_that_mixture_meV_per_atom": 0}, "measured": ["Measured at an unlisted temperature: a = 6.812 Å, b = 6.955 Å, c = 9.484 Å, α = 95.89°, β = 108.64° and γ = 94.84° (Wan et al., American Mineralogist 62, 503, 1977; COD 9000569). The relaxed volume is 0.3% smaller. In the measured cell, the relaxed fractional coordinates put every atom but H within 0.02 Å of its measured place, and every H within 0.26 Å. A measured place of H is often rough, above all where it was found with X-rays, which hardly see H and put it too near the atom that it is bonded to.", "Measured: density 2.89 g/cm³ (rosenhahnite).", "Measured: density 2.89 g/cm³ (rosenhahnite, directly measured).", "Measured: volume 11.67 Å³/atom (diffraction)."], "notes_on_the_results": {"notes": ["DFT reaches this structure both by itself and after a learned potential has taken the relaxation's first steps. No distortion of lower symmetry was looked for, except any that an order of spins or orbitals brings, so the crystal may be unstable against one.", "Through its 7 O, Ca1 shares edges with 3 Ca and 2 Si, and corners with 1 Ca and 5 Si. Through its 6 O, Ca2 shares edges with 5 Ca, and corners with 6 Si. Through its 7 O, Ca3 shares edges with 5 Ca and 1 Si, and corners with 1 Ca and 5 Si. Through its 4 O, Si1 shares corners with 7 Ca and 1 Si (Si–O–Si 128°). Through its 4 O, Si2 shares edges with 2 Ca, and corners with 4 Ca and 1 Si (Si–O–Si 146°). Through its 4 O, Si3 shares an edge with 1 Ca, and corners with 5 Ca and 2 Si (Si–O–Si 128 to 146°).", "The formation energy is relative to fcc Ca, H₂ molecules, diamond Si and O₂ molecules.", "The relaxed crystal is itself among the listed phases, one from the Materials Project, and the Materials Project or the COD lists a sample in its space group.", "No moments survive from a start with parallel spins.", "The band gap is indirect, from the zone-boundary point k = (0, 0.5, 0) to Γ. The least direct gap lies at Γ. Here k is in the reciprocal axes of the conventional cell."]}, "run_times": {"relaxation_and_ground_state": ["The learned potential PET-MAD, first guess at the structure, which DFT may not use (36 atoms): 16 s on 4 vCPUs (Intel Xeon).", "r²SCAN single point (36 atoms, 24 k-points, spin-polarised): 3 s on one H100 GPU.", "r²SCAN single point, 2 runs (36 atoms): 9 s (24 k-points, spin-polarised) and 13 s (96 k-points) on 16 vCPUs (AMD EPYC).", "r²SCAN relaxation (36 atoms, 24 k-points, 8 steps): 4 s on one H100 GPU.", "r²SCAN relaxation (36 atoms, 18 k-points, 8 steps): 10 s on 16 vCPUs (AMD EPYC).", "r²SCAN single point with band energies, 2 runs (36 atoms, 24 k-points): 10 s (bands at 29 k-points) and 18 s (bands at 104 k-points) on 16 vCPUs (AMD EPYC).", "Together these used 17 vCPU-minutes and 7 s of an H100."]}}